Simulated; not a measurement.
{"film": "amorphous In–Zn oxide (In:Zn = 1:3)", "defect": "an oxygen vacancy", "method": "Plane-wave PAW DFT in VASP 6.6.1, with the potentials In_d, Ga_d_GW, Zn, O and H, at 450 eV, in a periodic amorphous cell of about 72 metal atoms, made self-consistent at the one k-point (¼, ¼, ¼). Each run begins with a rough one in PBEsol, which in a charged cell gives a BRMIX warning, as it starts from neutral atoms. Every run is a single point at a structure that r²SCAN relaxed in our DFT code, in a cell that a learned potential had quenched. A defect's structure is a minimum from a search about one site. It needn't be the lowest there, nor its charge the stable one. The cell has one defect for about 100 O, and a uniform background cancels any charge. Its O are matched to the perfect film's by the least movement, which also names any vacant site, and a distance from the defect is from the nearest of that site and its H. The O K edge is the absorption of X-rays by one O's 1s electron, in the dipole approximation, as the mean of three polarisations. The cell is made self-consistent, without spin, with a whole 1s electron or half of one taken from that O and from the cell, in the meta-GGA r²SCAN or LAK. With that density held, the empty levels are found at four special k-points. A line's energy is its level, plus the cost in total energy of the whole hole in the same functional, plus one constant for each method, which puts crystalline ZnO's highest peak at 537.6 eV, the median of seven published spectra, which span 1.1 eV. Lines are Gaussians, 1 eV wide at half height, and there are no vibrations or excitations of a second electron. Everything is for 528 to 548 eV. The edge is where the cross-section first reaches 0.25 Mb, the mean energy is weighted by it, and a peak is a maximum that stands out by 3% of the highest. An initial-state shift is the depth of r²SCAN's 1s level with no hole, less the mean in the perfect cell. For that, the levels of the half of the atoms that lie furthest from the defect are aligned with the perfect cell's. The O is the hydroxyl's, or at a vacancy the one within 4 Å whose level the vacancy changes most, up or down. It's compared with the O at the same site of the perfect film. A film's spectrum would be the mean over all its O. The initial-state shifts aren't corrected for the charged defect's periodic images or background. In, Ga and Zn count as bonded to O within 2.65, 2.35 and 2.5 Å, and to H within 2.45, 2.2 and 2.25, and H to O within 1.3.", "film's_making": "The film is modelled by 7 cubic, periodic and stoichiometric cells of 153 atoms, with no surface and no hydrogen of their own. A learned potential cooled each from a melt, at 30 K/ps from 1,900 to 700 K, at no pressure. Most compositions were cooled more slowly, but those like this one then tend to crystallise. 3 more of this film's cells were dropped for beginning to crystallise. r²SCAN relaxed the cells to zero pressure, though a cube keeps a shear stress of about 1 GPa, and aged them: it put a vacancy (neutral, and +2) or a proton at each O, or a hydride beside each metal atom, relaxed, undid that and relaxed again, and kept any form that was over 0.04 eV lower with no O–O or metal–metal bond. A wider search can still find lower ones. A sputtered or ALD film isn't made so, and its structure may differ.", "known_errors": "At three sites in r²SCAN with a whole hole, a 3×3×3 mesh in place of the four k-points changed the cross-section by 1% on average, and moved the edge and peaks by at most 0.1 eV, though a faint peak can come or go. No larger cell was tried, and no second code has repeated a spectrum.", "lab_check": "Six measured peaks of crystalline β-Ga₂O₃, In₂O₃ and Mg(OH)₂ were compared with our nearest ones. On the scale that we had fixed beforehand, from the highest peaks of ZnO and MgO, r²SCAN's with a whole hole were 1.0 eV off on average, or 30% of the peaks' spacing, which misses our bar of 15%. That matched different peaks of MgO, so after seeing the spectra we set the scale here on ZnO alone. On it the miss is 0.5 eV (15%) with a whole hole in either functional, which is no fresh test. Half a hole does as well on the oxides, but gives no separate first peak in the hydroxide. The heights weren't checked, and we found no measured spectrum of a film like these or of a defect.", "series": "O K edges: oxygen vacancies in amorphous In–Zn oxide (In:Zn = 1:3)", "cell": {"name": "cell 2, site 122", "atoms_with_no_defect": "In18 Zn54 O81", "side_Å": 12.27, "film's_density_g/cm³": 6.03}, "charge": "+2", "metals_about_the_vacant_site_in_the_perfect_film": "In2Zn2", "atoms_within_4_Å_of_the_defect_or_described_below,_by_their_numbers_in_this_cell,_xyz_in_Å": "the vacant site: 0.00 0.00 0.00; In 17: 0.50 -0.91 1.28; O 78: 0.84 -1.42 -0.78; O 95: -1.65 -0.79 1.69; Zn 66: 2.08 -0.39 -1.84; In 1: 0.06 2.72 0.69; O 144: -0.14 2.34 -1.58; O 99: 1.97 1.90 0.86; O 114: -1.96 2.04 0.62; O 103: -1.30 -0.37 -2.80; Zn 20: -0.12 -1.83 -2.59; Zn 25: -3.05 0.38 0.91; O 94: 1.01 0.11 3.05; Zn 62: -2.60 -1.13 -1.64; O 148: 2.67 -1.30 1.56; O 93: 0.06 -2.99 1.52; Zn 59: -0.25 1.26 -3.23; Zn 28: -2.14 2.39 -1.36; Zn 22: 0.45 -3.59 -0.32; Zn 64: -1.97 -2.77 1.31; Zn 24: 2.92 0.64 2.28; O 98: 3.63 0.43 -0.99; O 137: 1.55 0.61 -3.49; O 141: -2.88 -2.62 -0.42", "about_this_form": ["The film doesn't go back once this defect is undone, so its changes include a lasting rearrangement."], "O": "atom 99", "is": "the most changed O within 4 Å", "neighbours_(and_how_many_O_each_metal_has)": "In at 2.08 Å (5 O), Zn at 2.12 Å (5 O), Zn at 2.15 Å (4 O), In at 2.21 Å (5 O)", "from_the_defect_Å": 2.87, "in_the_perfect_film": "Zn at 2.04 Å (4 O), Zn at 2.04 Å (5 O), In at 2.11 Å (6 O), In at 2.21 Å (6 O)", "moved_from_there_Å": 0.12, "initial-state_shift_in_r²SCAN_eV": 0.42, "of_which_the_change_from_the_perfect_film_eV": 0.47, "absorption_in_the_perfect_film": {"cross-section_in_Mb_at_every_0.5_eV_from_528_eV": {"r²SCAN, whole hole": "0.00 0.00 0.00 0.00 0.00 0.02 0.07 0.16 0.34 0.54 0.69 0.81 0.86 0.84 0.85 0.81 0.74 0.72 0.80 0.86 0.92 0.96 0.91 0.78 0.62 0.47 0.41 0.39 0.36 0.32 0.29 0.24 0.20 0.20 0.21 0.24 0.28 0.31 0.33 0.34 0.35", "r²SCAN, half a hole": "0.00 0.00 0.00 0.01 0.02 0.06 0.13 0.24 0.39 0.53 0.71 0.86 0.83 0.81 0.83 0.79 0.79 0.91 0.99 1.03 1.07 1.15 1.16 1.06 0.84 0.68 0.60 0.55 0.48 0.43 0.35 0.28 0.25 0.25 0.27 0.30 0.32 0.34 0.35 0.36 0.40", "LAK, whole hole": "0.00 0.00 0.00 0.00 0.01 0.02 0.07 0.17 0.35 0.53 0.66 0.78 0.84 0.84 0.85 0.80 0.71 0.69 0.76 0.83 0.90 0.94 0.88 0.75 0.59 0.45 0.39 0.37 0.34 0.31 0.29 0.24 0.20 0.19 0.21 0.23 0.27 0.30 0.32 0.34 0.35"}, "peaks_in_eV_(and_Mb)": {"r²SCAN, whole hole": "533.9 (0.86), 538.5 (0.96)", "r²SCAN, half a hole": "533.6 (0.87), 538.8 (1.17)", "LAK, whole hole": "534.8 (0.85), 538.5 (0.94)"}, "edge_eV": {"r²SCAN, whole hole": 531.77, "r²SCAN, half a hole": 531.52, "LAK, whole hole": 531.74}, "mean_energy_eV": {"r²SCAN, whole hole": 538.18, "r²SCAN, half a hole": 538.38, "LAK, whole hole": 538.17}}, "absorption_with_the_defect": {"cross-section_in_Mb_at_every_0.5_eV_from_528_eV": {"r²SCAN, whole hole": "0.00 0.00 0.00 0.00 0.02 0.08 0.19 0.37 0.63 0.82 0.77 0.67 0.70 0.84 0.87 0.84 0.77 0.66 0.63 0.70 0.77 0.76 0.71 0.61 0.51 0.45 0.44 0.38 0.31 0.30 0.30 0.30 0.27 0.25 0.25 0.29 0.34 0.38 0.41 0.41 0.41", "r²SCAN, half a hole": "0.00 0.00 0.00 0.01 0.05 0.13 0.28 0.49 0.72 0.81 0.76 0.71 0.76 0.91 0.96 0.94 0.87 0.84 0.86 0.90 0.92 0.93 0.89 0.77 0.69 0.64 0.56 0.45 0.40 0.39 0.38 0.34 0.29 0.28 0.31 0.35 0.39 0.43 0.45 0.45 0.42", "LAK, whole hole": "0.00 0.00 0.00 0.00 0.03 0.11 0.22 0.39 0.64 0.78 0.73 0.64 0.69 0.83 0.84 0.80 0.73 0.63 0.60 0.67 0.76 0.75 0.69 0.60 0.50 0.43 0.42 0.37 0.31 0.29 0.29 0.29 0.27 0.25 0.25 0.29 0.34 0.37 0.40 0.40 0.40"}, "peaks_in_eV_(and_Mb)": {"r²SCAN, whole hole": "532.6 (0.83), 534.8 (0.87), 538.2 (0.78)", "r²SCAN, half a hole": "532.5 (0.81), 535.0 (0.96), 538.5 (0.93), 547.1 (0.45)", "LAK, whole hole": "532.6 (0.79), 534.8 (0.85), 538.2 (0.76)"}, "edge_eV": {"r²SCAN, whole hole": 531.2, "r²SCAN, half a hole": 530.91, "LAK, whole hole": 531.12}, "mean_energy_eV": {"r²SCAN, whole hole": 538.1, "r²SCAN, half a hole": 538.16, "LAK, whole hole": 538.09}}, "change_from_the_perfect_film_eV": {"edge": {"r²SCAN, whole hole": -0.57, "r²SCAN, half a hole": -0.62, "LAK, whole hole": -0.62}, "mean energy": {"r²SCAN, whole hole": -0.08, "r²SCAN, half a hole": -0.22, "LAK, whole hole": -0.08}}, "run_times": ["r²SCAN ground state, with core levels and field gradients, in VASP, 2 runs (152 to 153 atoms): 330 to 638 s each on 16 vCPUs (AMD EPYC, Intel Xeon).", "r²SCAN single point with a core hole, and its absorption at that density, in VASP, 2 runs (152 to 153 atoms): 1,520 to 1,591 s each on 16 vCPUs (AMD EPYC).", "r²SCAN single point with half a core hole, and its absorption at that density, in VASP, 2 runs (152 to 153 atoms): 828 to 1,810 s each on 16 vCPUs (AMD EPYC).", "LAK single point with a core hole, and its absorption at that density, in VASP, 2 runs (152 to 153 atoms): 914 to 1,086 s each on 16 vCPUs (AMD EPYC).", "LAK ground state, with core levels and field gradients, in VASP, 2 runs (152 to 153 atoms): 454 to 594 s each on 16 vCPUs (AMD EPYC, Intel Xeon)."]}